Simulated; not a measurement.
{"what": "the N 1s, Zn 2p, Ga 2p and O 1s XPS lines at a defect", "defect": "a vacancy of O", "passivant": "N", "place": "1.8 Å into the amorphous InGaZn₄O₇ from interface 1, amorphous InGaZn₄O₇ under amorphous HfO₂", "stack": "amorphous HfO₂ on amorphous InGaZn₄O₇", "series": ["XPS lines: the passivants of one O vacancy (at O92, a vacancy of O) in a stack of amorphous HfO₂ on amorphous InGaZn₄O₇, by the passivant", "XPS lines: N at the O vacancy of amorphous InGaZn₄O₇ in a stack of amorphous HfO₂ on amorphous InGaZn₄O₇, by its depth at interface 1, amorphous InGaZn₄O₇ under amorphous HfO₂"], "model": "The clean cell has 263 atoms and is 11.0 × 11.0 Å in the plane. It repeats 14 Å of amorphous InGaZn₄O₇ and 12 Å of amorphous HfO₂, with no vacuum. The periodic stack has 14 Å of amorphous InGaZn₄O₇ and 12 Å of amorphous HfO₂, with two abrupt interfaces and no hydrogen. Both glasses were melted and quenched together, with walls to keep their cations from mixing, on the learned potential NEP89, and then annealed on the learned potential PET-MAD, while a restraint kept the layers from polarising along the normal. This one was chosen from 10 that r²SCAN relaxed, by their energies, gaps, built-in fields and odd coordinations. r²SCAN aged it by keeping whichever of 560 local disturbances lowered it, and relaxed its atoms and its period at a fixed area. It is one model of many possible local structures.", "method": "XPS binding energies by ΔSCF in VASP 6.6.1, with plane waves to 420 eV and PAW potentials, in the screened hybrid HSE06, the meta-GGA r²SCAN and the GGA PBEsol, each self-consistent. A binding energy is the total energy with one core electron taken from one atom, less the ground state's, with the atoms held. The valence electrons relax about the hole. The hole is spherical and has no spin, and the other core electrons are frozen, so there are no multiplets, spin–orbit splittings, satellites or widths. The structures were relaxed beforehand in our DFT code's HSE06. The runs have the one k-point (¼, ¼, ¼). The electron leaves the cell, and the hole's periodic images are removed by this study's own solution of Komsa and Pasquarello's model, with the layers' calculated optical permittivities. That leaves a lone hole at its nearest interface, with the thick layer on each side going on for ever, and with any layer of under 8.5 Å between them as it is. No layer has free carriers. The defect has the lowest form that a search found near its site, from starts that were built by rule or proposed by learned potentials. It's named as it was built, and its bonds show what it became. Only a few of the added and near atoms have a hole. Most near ones were picked for a bond to an added atom or for the largest change of their potential in our DFT code, so they aren't typical. Each charge has the spin that a search for lower electronic states found in our DFT code, and keeps it with the hole. Of the charges that stayed at the defect, those given are up to three that HSE06 has lowest as the Fermi level crosses the upper half of the gap of amorphous InGaZn₄O₇, with the one at its top, and the neutral one of a bare O vacancy. None under −4 was tried, and those over +4 only for some impurities and added protons. The defect's own images are removed by that model too, with static permittivities, and its cell is lined up with the clean stack at the far atoms. The PAW files are Ga_d, Hf_sv_GW, In_d, N, O and Zn. VASP's warning from BRMIX comes once, as a charged cell's run starts from neutral atoms' densities, and is harmless there. Where mixing didn't settle, a run went on by direct minimisation, and any error from FEXCP is that first try's.", "known_errors": "Against measurements, this study's HSE06 values (r²SCAN's at metals) were off on average by 0.32 eV (28.4%) in 55 shifts of atoms at interfaces or defects (with the right sign in 50 of the 51 of 0.3 eV or more), 0.33 eV (12.1%) in 16 shifts between layers (with the right sign in 16 of the 16 of 0.3 eV or more) and 0.42 eV (42% of a typical shift of 1 eV) in 38 lines counted from another element's or from a metal's Fermi level. Our marks are 25% with nine right signs in ten for each of the first two groups, and 0.5 eV for the third. By those, the first misses. Without GeO₂'s values, whose miss led us to change Ge's PAW file, the first group was 0.29 eV (26.6%) off, and the first misses. 49 more measured values have no calculated one. A measured peak's assignment to a bonding is itself often inferred, and some were measured on another shell, as Ga's and Ge's 3d. Of the shifts in the first two groups, Ga's 6 were 0.39 eV (55%) off, too small; O's 12 were 0.50 eV (32.1%) off. As a test of the frozen core, HSE06's shifts between gas molecules were set against all-electron ΔSCF in PySCF: N 1s was, on average over 5 shifts, 0.07 eV (2%) off; Zn 2p was, on average over 2 shifts, 0.07 eV (5%) too small; Ga 2p was, on average over 2 shifts, 0.08 eV (5%) too large; O 1s was, on average over 15 shifts, 0.02 eV (1%) off. In r²SCAN, a cell of twice the area moved six shifts in three clean stacks by up to 0.04 eV (4% of a shift of 1 eV), and a 4 × 4 mesh of k-points by up to 0.01. A shift between two layers includes this model's interface dipole. Its error can only be judged from the band offsets, which have the functional's own error too. Over this study's defects the size checks average 0.02, 0.03 and 0.07 eV at charges 0, ±1 and ±2 (about 9, 3 and 6% of the initial-state changes), though far-reaching forms have none. At ±3 and ±4, where few have one, the correction for the defect's images averages 0.4 eV (25%). No higher charge has one, so those are the least sure. ", "notes": ["With the defect in charge +4, O117 lies 3.0 Å from its own site in the clean stack; O190 has moved onto the site of O92; 25 bonds beyond the defect's own atoms have formed or broken, so the changes include a rearrangement of the stack.", "With the defect in charge +3, O117 lies 3.0 Å from its own site in the clean stack; O190 has moved onto the site of O92; 23 bonds beyond the defect's own atoms have formed or broken, so the changes include a rearrangement of the stack.", "An unpaired electron splits the lines of the atoms that it lies on, and the values are of the mean.", "No value is given where it wasn't run, as r²SCAN's hole had drawn electrons into an empty level. That is so in HSE06 for N264 in charge +4 and O117 in charge +4.", "No value is given where the hole pulls an empty level under the filled ones, and draws electrons into it, which sudden photoemission need not do. That is so in r²SCAN and PBEsol for N264 in charge +4 and O117 in charge +4."], "conventions": "A shift is positive where the binding energy is higher, and counts from a layer's mean line in the clean stack: Zn 2p, Ga 2p and O 1s from that of the amorphous InGaZn₄O₇ and O 1s from that of the amorphous HfO₂. A mean line is that of the layer's regular inner atoms, with their mean initial state and the mean screening of up to three of them. A shift's initial-state part is that of the core's Kohn–Sham level in the ground state, and its final-state part is the rest, which comes from how the hole is screened. Where both layers have an element, each atom's shift counts from the layer in which it lies. No shift between the two layers is given, since this model's interface dipole is probably far from a real stack's. Each binding energy is calculated as a difference from the same line in a gas, and put on an absolute scale by the measured N 1s at 405.56 eV in NH₃ (as given in Huang, J. Chem. Theory Comput., 20, 7990, 2024), Zn 2p₃/₂ at 1029.1 eV in Zn (as given in J. Chem. Phys., 68, 696, 1978) and O 1s at 539.9 eV in H₂O (as given in Huang, J. Chem. Theory Comput., 20, 7990, 2024). A shift uses no measured value. The valence edge of amorphous InGaZn₄O₇ is its bulk's, at the layer's middle in the clean stack, in each functional's own bands, and a crystal's includes spin–orbit coupling. Its distance from this cell's last filled level is our DFT code's, with r²SCAN's for PBEsol. A measurement from the Fermi level is higher by that level's height over the edge. An IAO charge is an atom's charge in our DFT code's intrinsic atomic orbitals, in HSE06, without the hole. Atoms keep their numbers in the clean stack. A depth counts from the plane that divides two layers, which an interface's own atoms can lie on either side of. Interface 1 is amorphous InGaZn₄O₇ under amorphous HfO₂. Interface 2 is amorphous InGaZn₄O₇ over amorphous HfO₂. Added atoms follow the last. A change is an atom's binding energy with the defect, less its own in the clean stack. Places in Å count from the defect's centre, with z across the layers. In the model of the images the defect is three Gaussian charges of either sign, at that centre and 4 Å above and below it, which add up to its own and are fitted to the far atoms' levels.", "mean_lines_of_the_clean_stack": [{"line": "Ga 2p", "layer": "amorphous InGaZn₄O₇", "inner_atoms": 8, "of_which_a_hole_counts_in_the_mean": 3, "shift_eV": "the zero", "Ga 2p binding energy from the valence edge of amorphous InGaZn₄O₇, less that of gaseous GaCl₃ from the vacuum, eV": {"HSE06": -11.08, "r²SCAN": -10.32, "PBEsol": -10.09}, "standard_deviation_of_their_initial_state_shifts_in_PBEsol_eV": 0.18, "slope_of_the_layer's_initial_state_shifts_along_z_in_PBEsol_eV_per_nm": -0.12, "part of the line that is screening by the other layers, in the continuum model, eV": -0.01}, {"line": "Zn 2p", "layer": "amorphous InGaZn₄O₇", "inner_atoms": 20, "of_which_a_hole_counts_in_the_mean": 3, "shift_eV": "the zero", "Zn 2p₃/₂ binding energy from the valence edge of amorphous InGaZn₄O₇, eV": {"HSE06": 1019.28, "r²SCAN": 1019.96, "PBEsol": 1020.03}, "standard_deviation_of_their_initial_state_shifts_in_PBEsol_eV": 0.21, "slope_of_the_layer's_initial_state_shifts_along_z_in_PBEsol_eV_per_nm": -0.12, "part of the line that is screening by the other layers, in the continuum model, eV": -0.01}, {"line": "O 1s", "layer": "amorphous InGaZn₄O₇", "inner_atoms": 44, "of_which_a_hole_counts_in_the_mean": 3, "shift_eV": "the zero", "O 1s binding energy from the valence edge of amorphous InGaZn₄O₇, eV": {"HSE06": 527.89, "r²SCAN": 528.72, "PBEsol": 529.04}, "standard_deviation_of_their_initial_state_shifts_in_PBEsol_eV": 0.29, "slope_of_the_layer's_initial_state_shifts_along_z_in_PBEsol_eV_per_nm": -0.12, "part of the line that is screening by the other layers, in the continuum model, eV": -0.01}, {"line": "O 1s", "layer": "amorphous HfO₂", "inner_atoms": 39, "of_which_a_hole_counts_in_the_mean": 3, "shift_eV": "the zero", "standard_deviation_of_their_initial_state_shifts_in_PBEsol_eV": 0.27, "slope_of_the_layer's_initial_state_shifts_along_z_in_PBEsol_eV_per_nm": 0.15, "part of the line that is screening by the other layers, in the continuum model, eV": 0.01}], "the_same_atoms_in_the_clean_stack": [{"atom": "Zn32", "place": "0.2 Å into the amorphous HfO₂ from interface 1", "bonds_angstrom": {"O117": 1.985, "O190": 2.064, "O241": 2.109, "O81": 2.124, "O92": 2.185}, "iao_charge": 1.52, "Zn 2p shift, eV": {"HSE06": -0.36, "r²SCAN": -0.31, "PBEsol": -0.31}, "parts_of_PBEsol's_shift_eV": {"initial_state": -0.37, "final_state": 0.06}}, {"atom": "Ga9", "place": "1.8 Å into the amorphous InGaZn₄O₇ from interface 1", "bonds_angstrom": {"O92": 1.844, "O122": 1.855, "O91": 1.86, "O83": 1.935, "O241": 2.257}, "iao_charge": 0.96, "Ga 2p shift, eV": {"HSE06": -0.46, "r²SCAN": -0.44, "PBEsol": -0.4}, "parts_of_PBEsol's_shift_eV": {"initial_state": -0.39, "final_state": -0.01}}, {"atom": "O117", "place": "0.5 Å into the amorphous HfO₂ from interface 1", "bonds_angstrom": {"Zn32": 1.985, "Zn37": 2.008, "Hf167": 2.115, "Hf182": 2.223}, "iao_charge": -1.08, "O 1s shift, eV": {"HSE06": -0.01, "r²SCAN": 0.0, "PBEsol": 0.01}, "parts_of_PBEsol's_shift_eV": {"initial_state": 0.13, "final_state": -0.12}}], "with_the_defect": [{"charge": "+4", "net_spin_moment_mu_B": 1, "hirshfeld_spins_in_dft's_HSE06": {"O117": 0.24, "O190": 0.17, "N264": 0.43}, "place": "0.8 Å into the amorphous InGaZn₄O₇ from interface 1", "new_bonds_angstrom": {"Ga9–O190": 1.98, "In14–O117": 2.3, "Zn32–O185": 2.02, "Zn32–O199": 1.99, "Zn32–N264": 2.02, "Zn40–O110": 2.3, "Zn53–N264": 2.19, "O80–Hf167": 2.14, "O117–Hf174": 2.44, "O117–N264": 1.3, "O131–Hf175": 2.66, "Hf171–O202": 2.66, "Hf181–O237": 2.48, "O190–N264": 1.34}, "broken_bonds_angstrom": {"Zn29–O243": 2.59, "Zn32–O117": 2.74, "Zn32–O190": 3.01, "Zn36–O190": 4.53, "Zn37–O117": 3.12, "Zn40–O138": 3.0, "O80–Hf159": 3.38, "O117–Hf167": 4.92, "O117–Hf182": 4.71, "O119–Hf171": 3.03, "Hf147–O229": 2.83, "Hf150–O234": 3.26, "Hf164–O233": 3.0, "Hf174–O190": 4.35, "Hf181–O251": 2.93}, "atoms_with_a_hole": [{"atom": "N264", "which": "added", "place": "0.8 Å into the amorphous InGaZn₄O₇ from interface 1", "bonds_angstrom": {"O117": 1.304, "O190": 1.338, "Zn32": 2.016, "Zn53": 2.187}, "iao_charge": -0.09}, {"atom": "Zn32", "which": "bonded to the added N", "place": "1.1 Å into the amorphous HfO₂ from interface 1", "bonds_angstrom": {"O199": 1.99, "N264": 2.016, "O185": 2.024, "O81": 2.041, "O241": 2.174}, "iao_charge": 1.52, "Zn 2p shift, eV": {"HSE06": 0.61, "r²SCAN": 0.62, "PBEsol": 0.57}, "parts_of_PBEsol's_shift_eV": {"initial_state": 0.78, "final_state": -0.21}, "change_eV": {"HSE06": 0.97, "r²SCAN": 0.93, "PBEsol": 0.88}, "parts_of_PBEsol's_change_eV": {"initial_state": 1.15, "final_state": -0.27}}, {"atom": "Ga9", "which": "2.9 Å from the defect's centre", "place": "1.7 Å into the amorphous InGaZn₄O₇ from interface 1", "bonds_angstrom": {"O122": 1.849, "O91": 1.863, "O83": 1.914, "O190": 1.98, "O241": 2.092}, "iao_charge": 0.98, "Ga 2p shift, eV": {"HSE06": 0.62, "r²SCAN": 0.58, "PBEsol": 0.56}, "parts_of_PBEsol's_shift_eV": {"initial_state": 0.58, "final_state": -0.02}, "change_eV": {"HSE06": 1.08, "r²SCAN": 1.01, "PBEsol": 0.96}, "parts_of_PBEsol's_change_eV": {"initial_state": 0.96, "final_state": 0.0}}, {"atom": "O117", "which": "bonded to the added N", "place": "1.1 Å into the amorphous InGaZn₄O₇ from interface 1", "bonds_angstrom": {"N264": 1.304, "In14": 2.295, "Hf174": 2.437}, "bond_angles_degrees": [97, 110, 146], "iao_charge": -0.45}], "near_atoms_angstrom": {"N264": [0.0, 0.0, 0.0], "O117": [-0.66, 1.11, -0.21], "O190": [-0.14, -0.82, -1.05], "Zn32": [-0.14, -0.51, 1.95], "Zn53": [2.08, 0.43, -0.5], "O241": [-0.16, -2.5, 1.08], "In14": [-1.51, -2.26], "Ga9": [0.5, -2.69, -0.9], "O81": [0.18, 1.41, 2.57], "O217": [2.71, -0.88, 0.76], "O142": [2.02, 2.2, 0.39], "Hf174": [0.26, 2.89], "O111": [2.19, 0.48, -2.4], "O137": [-2.97, -1.46], "O97": [-0.68, 2.57, -2.47], "O185": [1.27, 3.24], "Zn37": [-3.67, 0.32, -0.02]}, "PBEsol's initial-state changes of the near atoms' lines, with no hole, eV": {"O117 1s": 2.93, "O190 1s": 3.39, "Zn32 2p": 1.15, "Zn53 2p": 1.12, "O241 1s": 0.85, "In14 3d": 0.85, "Ga9 2p": 0.96, "O81 1s": 0.69, "O217 1s": 0.69, "O142 1s": 0.53, "Hf174 4f": 0.71, "O111 1s": 0.62, "O137 1s": 0.78, "O97 1s": 0.73, "O185 1s": 1.18, "Zn37 2p": 1.09}}, {"charge": "+3", "net_spin_moment_mu_B": 0, "Fermi levels at which our DFT code's HSE06 has it lowest of the charges that stayed at the defect, in eV over the valence edge of amorphous InGaZn₄O₇ where that layer comes nearest, in a gap of 2.47 eV": [1.97, 2.13], "place": "0.8 Å into the amorphous InGaZn₄O₇ from interface 1", "new_bonds_angstrom": {"Ga9–O190": 1.92, "In14–O117": 2.23, "Zn32–O185": 2.07, "Zn32–O199": 1.99, "Zn32–N264": 1.95, "Zn53–N264": 1.98, "O80–Hf167": 2.13, "O117–Hf174": 2.33, "O117–N264": 1.41, "O131–Hf175": 2.64, "Hf171–O202": 2.67, "Hf181–O237": 2.5, "O190–N264": 1.43}, "broken_bonds_angstrom": {"Zn29–O243": 2.51, "Zn32–O117": 2.7, "Zn32–O190": 2.91, "Zn36–O190": 4.52, "Zn37–O117": 3.08, "O80–Hf159": 3.41, "O117–Hf167": 4.96, "O117–Hf182": 4.68, "O119–Hf171": 3.03, "Hf147–O229": 2.84, "Hf150–O234": 3.31, "Hf164–O233": 3.03, "Hf174–O190": 4.34, "Hf181–O251": 2.91}, "atoms_with_a_hole": [{"atom": "N264", "which": "added", "place": "0.8 Å into the amorphous InGaZn₄O₇ from interface 1", "bonds_angstrom": {"O117": 1.409, "O190": 1.429, "Zn32": 1.947, "Zn53": 1.978}, "iao_charge": -0.43, "N 1s binding energy from the valence edge of amorphous InGaZn₄O₇, eV": {"HSE06": 398.29, "r²SCAN": 399.02, "PBEsol": 399.36}}, {"atom": "Zn32", "which": "bonded to the added N", "place": "1.0 Å into the amorphous HfO₂ from interface 1", "bonds_angstrom": {"N264": 1.947, "O199": 1.991, "O185": 2.069, "O81": 2.098, "O241": 2.238}, "iao_charge": 1.49, "Zn 2p shift, eV": {"HSE06": 0.07, "r²SCAN": 0.13, "PBEsol": 0.14}, "parts_of_PBEsol's_shift_eV": {"initial_state": 0.36, "final_state": -0.22}, "change_eV": {"HSE06": 0.43, "r²SCAN": 0.43, "PBEsol": 0.45}, "parts_of_PBEsol's_change_eV": {"initial_state": 0.73, "final_state": -0.28}}, {"atom": "Ga9", "which": "2.9 Å from the defect's centre", "place": "1.8 Å into the amorphous InGaZn₄O₇ from interface 1", "bonds_angstrom": {"O122": 1.854, "O91": 1.868, "O83": 1.92, "O190": 1.921, "O241": 2.146}, "iao_charge": 0.99, "Ga 2p shift, eV": {"HSE06": 0.3, "r²SCAN": 0.28, "PBEsol": 0.28}, "parts_of_PBEsol's_shift_eV": {"initial_state": 0.31, "final_state": -0.03}, "change_eV": {"HSE06": 0.76, "r²SCAN": 0.72, "PBEsol": 0.69}, "parts_of_PBEsol's_change_eV": {"initial_state": 0.7, "final_state": -0.01}}, {"atom": "O117", "which": "bonded to the added N", "place": "1.0 Å into the amorphous InGaZn₄O₇ from interface 1", "bonds_angstrom": {"N264": 1.409, "In14": 2.233, "Hf174": 2.325}, "bond_angles_degrees": [95, 106, 148], "iao_charge": -0.57, "O 1s shift, eV": {"HSE06": 1.48, "r²SCAN": 1.45, "PBEsol": 1.43}, "parts_of_PBEsol's_shift_eV": {"initial_state": 1.07, "final_state": 0.36}, "change_eV": {"HSE06": 2.06, "r²SCAN": 1.99, "PBEsol": 1.9}, "parts_of_PBEsol's_change_eV": {"initial_state": 1.77, "final_state": 0.13}}], "near_atoms_angstrom": {"N264": [0.0, 0.0, 0.0], "O117": [-0.78, 1.15, -0.22], "O190": [-0.4, -0.92, -1.02], "Zn32": [-0.29, -0.5, 1.86], "Zn53": [1.87, 0.4, -0.5], "In14": [-1.54, 0.51, -2.22], "O241": [-0.23, -2.61, 1.1], "Ga9": [0.41, -2.66, -0.95], "O217": [2.66, -0.92, 0.72], "O81": [0.07, 1.44, 2.56], "O142": [1.94, 2.22, 0.36], "Hf174": [0.14, 2.83, 1.11], "O111": [2.12, 0.45, -2.42], "O185": [1.14, 3.18], "O137": [-3.17, -1.6], "O97": [-0.76, 2.6, -2.53], "O199": [-1.6, -1.33, 3.12]}, "PBEsol's initial-state changes of the near atoms' lines, with no hole, eV": {"O117 1s": 1.77, "O190 1s": 2.38, "Zn32 2p": 0.73, "Zn53 2p": 0.43, "In14 3d": 0.64, "O241 1s": 0.47, "Ga9 2p": 0.7, "O217 1s": 0.41, "O81 1s": 0.43, "O142 1s": 0.26, "Hf174 4f": 0.5, "O111 1s": 0.43, "O185 1s": 0.97, "O137 1s": 0.67, "O97 1s": 0.55, "O199 1s": 1.12}}, {"charge": "−1", "net_spin_moment_mu_B": 0, "Fermi levels at which our DFT code's HSE06 has it lowest of the charges that stayed at the defect, in eV over the valence edge of amorphous InGaZn₄O₇ where that layer comes nearest, in a gap of 2.47 eV": [2.18, 2.47], "place": "1.7 Å into the amorphous InGaZn₄O₇ from interface 1", "new_bonds_angstrom": {"Ga9–N264": 1.85, "In14–N264": 2.08, "Zn32–N264": 2.01}, "atoms_with_a_hole": [{"atom": "N264", "which": "added", "place": "1.7 Å into the amorphous InGaZn₄O₇ from interface 1", "bonds_angstrom": {"Ga9": 1.845, "Zn53": 1.955, "Zn32": 2.011, "In14": 2.082}, "iao_charge": -1.29, "N 1s binding energy from the valence edge of amorphous InGaZn₄O₇, eV": {"HSE06": 393.02, "r²SCAN": 393.8, "PBEsol": 394.39}}, {"atom": "Zn32", "which": "bonded to the added N", "place": "0.1 Å into the amorphous HfO₂ from interface 1", "bonds_angstrom": {"O117": 2.002, "N264": 2.011, "O241": 2.156, "O190": 2.167, "O81": 2.188}, "iao_charge": 1.49, "Zn 2p shift, eV": {"HSE06": -1.02, "r²SCAN": -0.92, "PBEsol": -0.85}, "parts_of_PBEsol's_shift_eV": {"initial_state": -0.69, "final_state": -0.16}, "change_eV": {"HSE06": -0.66, "r²SCAN": -0.61, "PBEsol": -0.54}, "parts_of_PBEsol's_change_eV": {"initial_state": -0.33, "final_state": -0.21}}, {"atom": "Ga9", "which": "bonded to the added N", "place": "1.9 Å into the amorphous InGaZn₄O₇ from interface 1", "bonds_angstrom": {"N264": 1.845, "O91": 1.872, "O122": 1.878, "O83": 1.913}, "iao_charge": 0.87, "Ga 2p shift, eV": {"HSE06": -1.09, "r²SCAN": -1.02, "PBEsol": -0.91}, "parts_of_PBEsol's_shift_eV": {"initial_state": -0.68, "final_state": -0.23}, "change_eV": {"HSE06": -0.63, "r²SCAN": -0.58, "PBEsol": -0.51}, "parts_of_PBEsol's_change_eV": {"initial_state": -0.3, "final_state": -0.21}}, {"atom": "O117", "which": "3.4 Å from the defect's centre", "place": "0.5 Å into the amorphous HfO₂ from interface 1", "bonds_angstrom": {"Zn32": 2.002, "Zn37": 2.011, "Hf167": 2.125, "Hf182": 2.208}, "iao_charge": -1.08, "O 1s shift, eV": {"HSE06": -0.2, "r²SCAN": -0.16, "PBEsol": -0.14}, "parts_of_PBEsol's_shift_eV": {"initial_state": 0.01, "final_state": -0.15}, "change_eV": {"HSE06": -0.18, "r²SCAN": -0.17, "PBEsol": -0.15}, "parts_of_PBEsol's_change_eV": {"initial_state": -0.12, "final_state": -0.03}}], "near_atoms_angstrom": {"N264": [0.0, 0.0, 0.0], "Ga9": [0.54, -1.75, -0.2], "Zn53": [1.66, 1.0, 0.26], "Zn32": [-0.59, 0.48, 1.86], "In14": [-1.29, -1.13], "O190": [-1.02, 2.32, 0.8], "O241": [-0.15, -1.59, 2.25], "O83": [1.46, -1.77, -1.88], "O217": [2.55, -0.18, 1.63], "O111": [2.33, 1.21, -1.58], "O122": [-0.91, -2.88, -0.61], "Zn28": [-2.53, -1.77, -0.48], "O132": [-0.41, 0.48, -3.15], "O137": [-3.12, 0.04, -0.76], "O117": [-2.49, 0.0, 2.25], "O91": [1.86, -2.7, 0.72], "Zn59": [0.03, -1.41, -3.26]}, "PBEsol's initial-state changes of the near atoms' lines, with no hole, eV": {"Ga9 2p": -0.3, "Zn53 2p": -0.29, "Zn32 2p": -0.33, "In14 3d": -0.32, "O190 1s": -0.36, "O241 1s": -0.48, "O83 1s": -0.07, "O217 1s": -0.24, "O111 1s": -0.22, "O122 1s": -0.13, "Zn28 2p": -0.1, "O132 1s": -0.3, "O137 1s": -0.19, "O117 1s": -0.12, "O91 1s": -0.16, "Zn59 2p": -0.11}}], "agreement_of_the_functionals_on_the_changes": {"margin": 0.1, "all methods": {"on_each_atom's_sign": {"agree": 8, "disagree": 0}, "on_each_pair's_order": {"agree": 26, "disagree": 0, "too_close_to_tell": 2}}, "r²SCAN against HSE06": {"on_each_atom's_sign": {"agree": 8, "disagree": 0}, "on_each_pair's_order": {"agree": 26, "disagree": 0, "too_close_to_tell": 2}, "mean_difference": -0.0138, "mean_absolute_difference_as_percent_of_the_mean_size": 4.9, "mean_absolute_difference_in_changes_between_atoms_as_percent_of_their_mean_size": 5.2}, "PBEsol against HSE06": {"on_each_atom's_sign": {"agree": 8, "disagree": 0}, "on_each_pair's_order": {"agree": 26, "disagree": 0, "too_close_to_tell": 2}, "mean_difference": -0.0188, "mean_absolute_difference_as_percent_of_the_mean_size": 10.8, "mean_absolute_difference_in_changes_between_atoms_as_percent_of_their_mean_size": 11.5}}, "median minutes for one hole on 32 CPUs, with each functional starting from the last one's orbitals": {"PBEsol": 8.4, "r²SCAN": 8.3, "HSE06": 76.0}, "run_times": ["single points of the ground state in VASP, in PBEsol, then r²SCAN, then HSE06, 4 runs (263 atoms): 6,650 to 14,583 s each on 32 vCPUs (AMD EPYC).", "single points with a core hole in VASP, in PBEsol, then r²SCAN, then HSE06, 25 runs (263 atoms): 3,992 to 14,291 s each on 32 vCPUs (AMD EPYC, Intel Xeon).", "single points with a core hole in VASP, in PBEsol, then r²SCAN, 2 runs (263 atoms): 3,631 to 6,406 s each on 32 vCPUs (AMD EPYC, Intel Xeon)."]}